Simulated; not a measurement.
{"formula": "NdAgPb", "space_group": "P6_3mc", "property": "surface energy and work function", "of": {"face": "(1 0 -1 0)", "termination": "AgPb, with 2 Nd at 1.40 Å beneath it as cut"}, "method": {"name": "r²SCAN on a slab", "program": "our DFT code", "known_error": "In our r²SCAN tests, work functions were 0.2 eV too low on average and up to 0.7 (37 faces of 16 crystals), and five elements' mean surface energies within 21% of measurement; compounds' are untested."}, "notes": ["The surface stress is rough: in our test on one face of a metal, it went from 0.8 to 1.9 N/m with the mesh and the thickness.", "The slab is bare and stoichiometric. A learned potential (PET-OMat) chose its cut and starting positions, from which r²SCAN relaxed it. A reconstruction may have been missed, and no other thickness was tried.", "The values leave out spin–orbit coupling.", "The remaining notes are on the crystal's structure and ground state.", "Nd is calculated as trivalent, with its 4f electrons held in the core, so their moment and levels are left out. Its PAW file is pslibrary's, regenerated with an added f projector that was set by agreement with VASP.", "The ground state's values with spin–orbit coupling are our DFT code's without it, plus the changes that VASP finds in r²SCAN, since our DFT code can't add it with our PAW files that hold 4f electrons in the core."], "structure": {"cell": {"a": 4.853, "c": 7.733}, "sites": [["Nd", "2a", 0, 0, 0], ["Ag", "2b", "1/3", "2/3", 0.1899], ["Pb", "2b", "1/3", "2/3", 0.7815]], "relaxed_in": "r²SCAN", "starting_structure": "a calculated one from the Materials Project", "slab": {"atoms": 24, "thickness_A": 16.8, "surface_cell": {"a": 4.85, "b": 7.73, "gamma": 90.0}}}, "values": {"surface_energy_J_per_m2": 1.18, "work_function_eV": 4.29, "tensile_surface_stress_averaged_over_directions_N_per_m": 0.9, "outer_atoms_move_out_from_slab_middle_A": {"Ag": -0.04, "Pb": 0.08}}, "ground_state": {"method": "r²SCAN", "program": "our DFT code", "energy_above_hull_meV_per_atom": 0, "magnetic_order_without_4f_moments": "none"}, "notes_on_the_results": {"notes": ["The cut breaks 10.7 Ag–Pb (2.89 Å), 10.7 Nd–Ag (3.16 to 3.69 Å) and 10.7 Nd–Pb (3.27 to 3.55 Å) bonds per nm², for the two new faces together.", "Another cut of this face gives 1.2 J/m²."]}, "run_times": {"this_property": ["The learned potential PET-OMat, first guess at the structure, which DFT may not use (6 atoms): 7 s on 4 vCPUs (AMD EPYC).", "The learned potential PET-OMat, screening and relaxations of candidate slabs, 3 runs (at most 112 atoms): from 33 s (1 face) to 2.5 min (12 faces) on 16 vCPUs, summing to 3.7 min.", "Our DFT code, r²SCAN relaxation in a fixed cell, 6 runs (cell with vacuum): from 14 s (12 atoms, 64 k-points, 5 steps) to 3.6 min (60 atoms, 16 k-points, 5 steps) on 16 vCPUs (AMD EPYC), summing to 8.3 min.", "Our DFT code, r²SCAN single point, 7 runs: from 31 s (12 atoms, 756 k-points) to 4.7 min (60 atoms, 30 k-points, cell with vacuum) on 16 vCPUs (AMD EPYC), summing to 11 min.", "Our DFT code, r²SCAN single point, 4 runs: from 31 s (6 atoms, 1,296 k-points) to 3.1 min (6 atoms, 1,380 k-points) on 4 vCPUs (Intel Xeon), summing to 6.7 min.", "Together these used 6.5 vCPU-hours.", "These runs were for 6 cuts of its faces together."]}}